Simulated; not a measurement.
{"material": "amorphous MgZrO₃ on 4H-SiC", "family": "amorphous insulators on GaN and silicon carbide", "design": {"channel": "4H-SiC", "host": "Mg", "guest": "Zr", "share": 0.5, "nitrogen": 0}, "what": "one periodic stack of amorphous MgZrO₃ and 4H-SiC(0001), with two interfaces", "formula": "Mg21Zr21C120H24O75Si120", "method": "Quenched from the melt with the learned potential PET-MAD, and partly relaxed in r²SCAN with the channel's inner planes held. The barriers use this stack's line-up, HSE06 edges for the channel, and dielectric-dependent PBE0 edges for the vibrating glass. The channel is two mirrored halves, whose backs are capped with hydrogen and face each other across a gap.", "check_against_measurements": {"summary": "Barriers for holes were compared with 18 photoemission values from three groups, mostly of simple oxides on GaN. A change of insulator within one group's values was 0.63 eV off, against 1.03 eV for predicting no change, but among the metal oxides alone it was hardly better than predicting no change. Barriers for electrons failed the same check (1.6 eV off, no better than no change), and oxynitrides, the interface's own dipole and the other properties are unchecked.", "properties": {"barrier for holes": {"bar": "missed, with an error in a change of 0.63 eV, where 0.5 was allowed and predicting no change gives 1.03", "least_change_taken_as_resolved": "0.65 eV"}}, "failed": {"barrier for electrons": "an error in a change of 1.63 eV, against a bar of 0.50 and 1.60 for predicting no change"}}, "caveats": ["The hybrid's gaps of these glasses can miss those of real films by about 2 eV either way. Silica's is 9.9 eV against a measured 8.9 (Afanas'ev and Stesmans, 2000), and MgO's barriers on GaN are 2.3 eV for holes and 0.1 for electrons, against a measured 1.2 and 2.8 (Supardan and colleagues, 2019)."], "caution": "Some of these results are doubtful; see the notes after them.", "quench_ps": 13.8, "barriers_ev": {"electrons": 0.715, "holes": 2.112}, "r2scan_gap_at_one_k_point_ev": 2.122, "largest_force_left_ev_angstrom": 0.152, "structure_from_learned_potential": {"lattice_angstrom": [[9.228, 5.328, 0.0], [-9.228, 5.328, 0.0], [0.0, 0.0, 45.717]], "sites_fractional": [["Si", 0.0008, 0.5021, 0.5996], ["Si", 0.164, 0.837, 0.6003], ["Si", 0.9987, 0.0025, 0.5992], ["Si", 0.1701, 0.3389, 0.5995], ["Si", 0.3345, 0.6705, 0.599], ["Si", 0.3273, 0.1682, 0.6009], ["Si", 0.5012, 0.5016, 0.5997], ["Si", 0.665, 0.834, 0.598], ["Si", 0.4989, 0.0018, 0.5987], ["Si", 0.6694, 0.3347, 0.5993], ["Si", 0.832, 0.6669, 0.5999], ["Si", 0.8326, 0.165, 0.5982], ["C", 0.1663, 0.67, 0.5863], ["C", 0.3312, 0.0024, 0.5864], ["C", 0.1646, 0.1698, 0.5857], ["C", 0.3357, 0.5035, 0.5858], ["C", 0.499, 0.8357, 0.5849], ["C", 0.4997, 0.3334, 0.5869], ["C", 0.6665, 0.6668, 0.5857], ["C", 0.833, 0.0001, 0.585], ["C", 0.6667, 0.1679, 0.5854], ["C", 0.8344, 0.502, 0.5857], ["C", 0.9979, 0.8347, 0.5862], ["C", 0.0009, 0.3352, 0.5861], ["Si", 0.1665, 0.6675, 0.5447], ["Si", 0.3326, 0.0003, 0.5448], ["Si", 0.1663, 0.1672, 0.5445], ["Si", 0.3339, 0.5005, 0.5444], ["Si", 0.4995, 0.8336, 0.544], ["Si", 0.4998, 0.3331, 0.5449], ["Si", 0.6666, 0.6663, 0.5444], ["Si", 0.8335, 0.0, 0.544], ["Si", 0.6665, 0.1669, 0.5442], ["Si", 0.8336, 0.5005, 0.5444], ["Si", 0.9996, 0.8334, 0.5446], ["Si", 0.0003, 0.3337, 0.5445], ["C", 0.1667, 0.5, 0.5307], ["C", 0.3333, 0.8333, 0.5307], ["C", 0.1667, 1.0, 0.5307], ["C", 0.3333, 0.3333, 0.5307], ["C", 0.5, 0.6667, 0.5307], ["C", 0.5, 0.1667, 0.5307], ["C", 0.6667, 0.5, 0.5307], ["C", 0.8333, 0.8333, 0.5307], ["C", 0.6667, 1.0, 0.5307], ["C", 0.8333, 0.3333, 0.5307], ["C", 0.0, 0.6667, 0.5307], ["C", 0.0, 0.1667, 0.5307], ["Si", 0.1667, 0.5, 0.4893], ["Si", 0.3333, 0.8333, 0.4893], ["Si", 0.1667, 1.0, 0.4893], ["Si", 0.3333, 0.3333, 0.4893], ["Si", 0.5, 0.6667, 0.4893], ["Si", 0.5, 0.1667, 0.4893], ["Si", 0.6667, 0.5, 0.4893], ["Si", 0.8333, 0.8333, 0.4893], ["Si", 0.6667, 1.0, 0.4893], ["Si", 0.8333, 0.3333, 0.4893], ["Si", 0.0, 0.6667, 0.4893], ["Si", 0.0, 0.1667, 0.4893], ["C", 0.1667, 0.6667, 0.4755], ["C", 0.3333, 0.0, 0.4755], ["C", 0.1667, 0.1667, 0.4755], ["C", 0.3333, 0.5, 0.4755], ["C", 0.5, 0.8333, 0.4755], ["C", 0.5, 0.3333, 0.4755], ["C", 0.6667, 0.6667, 0.4755], ["C", 0.8333, 0.0, 0.4755], ["C", 0.6667, 0.1667, 0.4755], ["C", 0.8333, 0.5, 0.4755], ["C", 0.0, 0.8333, 0.4755], ["C", 0.0, 0.3333, 0.4755], ["Si", 0.1667, 0.6667, 0.4342], ["Si", 0.3333, 0.0, 0.4342], ["Si", 0.1667, 0.1667, 0.4342], ["Si", 0.3333, 0.5, 0.4342], ["Si", 0.5, 0.8333, 0.4342], ["Si", 0.5, 0.3333, 0.4342], ["Si", 0.6667, 0.6667, 0.4342], ["Si", 0.8333, 0.0, 0.4342], ["Si", 0.6667, 0.1667, 0.4342], ["Si", 0.8333, 0.5, 0.4342], ["Si", 0.0, 0.8333, 0.4342], ["Si", 0.0, 0.3333, 0.4342], ["C", 1.0, 0.5, 0.4206], ["C", 0.1667, 0.8333, 0.4206], ["C", 0.0, 0.0, 0.4206], ["C", 0.1667, 0.3333, 0.4206], ["C", 0.3333, 0.6667, 0.4206], ["C", 0.3333, 0.1667, 0.4206], ["C", 0.5, 0.5, 0.4206], ["C", 0.6667, 0.8333, 0.4206], ["C", 0.5, 1.0, 0.4206], ["C", 0.6667, 0.3333, 0.4206], ["C", 0.8333, 0.6667, 0.4206], ["C", 0.8333, 0.1667, 0.4206], ["Si", 1.0, 0.5, 0.3791], ["Si", 0.1667, 0.8333, 0.3791], ["Si", 0.0, 0.0, 0.3791], ["Si", 0.1667, 0.3333, 0.3791], ["Si", 0.3333, 0.6667, 0.3791], ["Si", 0.3333, 0.1667, 0.3791], ["Si", 0.5, 0.5, 0.3791], ["Si", 0.6667, 0.8333, 0.3791], ["Si", 0.5, 1.0, 0.3791], ["Si", 0.6667, 0.3333, 0.3791], ["Si", 0.8333, 0.6667, 0.3791], ["Si", 0.8333, 0.1667, 0.3791], ["C", 0.1667, 0.6667, 0.3653], ["C", 0.3333, 0.0, 0.3653], ["C", 0.1667, 0.1667, 0.3653], ["C", 0.3333, 0.5, 0.3653], ["C", 0.5, 0.8333, 0.3653], ["C", 0.5, 0.3333, 0.3653], ["C", 0.6667, 0.6667, 0.3653], ["C", 0.8333, 0.0, 0.3653], ["C", 0.6667, 0.1667, 0.3653], ["C", 0.8333, 0.5, 0.3653], ["C", 0.0, 0.8333, 0.3653], ["C", 0.0, 0.3333, 0.3653], ["H", 0.1667, 0.6667, 0.3419], ["H", 0.3333, 0.0, 0.3419], ["H", 0.1667, 0.1667, 0.3419], ["H", 0.3333, 0.5, 0.3419], ["H", 0.5, 0.8333, 0.3419], ["H", 0.5, 0.3333, 0.3419], ["H", 0.6667, 0.6667, 0.3419], ["H", 0.8333, 0.0, 0.3419], ["H", 0.6667, 0.1667, 0.3419], ["H", 0.8333, 0.5, 0.3419], ["H", 0.0, 0.8333, 0.3419], ["H", 0.0, 0.3333, 0.3419], ["Si", 0.0005, 0.5043, 0.0003], ["Si", 0.1649, 0.8324, 0.9999], ["Si", 0.9977, 0.0018, 0.998], ["Si", 0.17, 0.3352, 0.9998], ["Si", 0.3328, 0.6676, 0.0018], ["Si", 0.335, 0.1691, 0.9967], ["Si", 0.5019, 0.509, 0.9971], ["Si", 0.6713, 0.84, 0.0004], ["Si", 0.5003, 0.002, 0.0081], ["Si", 0.6684, 0.3385, 0.9979], ["Si", 0.8338, 0.6716, 0.0], ["Si", 0.8378, 0.1704, 0.9997], ["C", 0.1664, 0.6681, 0.0145], ["C", 0.3328, 0.0015, 0.0135], ["C", 0.1677, 0.1668, 0.0123], ["C", 0.3356, 0.502, 0.014], ["C", 0.5015, 0.8354, 0.0145], ["C", 0.5011, 0.3381, 0.0113], ["C", 0.667, 0.6712, 0.0136], ["C", 0.8351, 0.0048, 0.0142], ["C", 0.6685, 0.1707, 0.0128], ["C", 0.8334, 0.5022, 0.0136], ["C", 0.001, 0.8372, 0.0135], ["C", 0.0019, 0.337, 0.0134], ["Si", 0.1657, 0.6662, 0.0554], ["Si", 0.3323, 0.0004, 0.0556], ["Si", 0.1669, 0.1666, 0.0541], ["Si", 0.3339, 0.4995, 0.055], ["Si", 0.5003, 0.8329, 0.0562], ["Si", 0.5, 0.3351, 0.0536], ["Si", 0.6667, 0.667, 0.0547], ["Si", 0.8345, 0.0008, 0.055], ["Si", 0.6678, 0.1684, 0.0555], ["Si", 0.8331, 0.5006, 0.0548], ["Si", 0.9998, 0.8341, 0.0547], ["Si", 0.0007, 0.3339, 0.0549], ["C", 0.1667, 0.5, 0.0687], ["C", 0.3333, 0.8333, 0.0687], ["C", 0.1667, 1.0, 0.0687], ["C", 0.3333, 0.3333, 0.0687], ["C", 0.5, 0.6667, 0.0687], ["C", 0.5, 0.1667, 0.0687], ["C", 0.6667, 0.5, 0.0687], ["C", 0.8333, 0.8333, 0.0687], ["C", 0.6667, 1.0, 0.0687], ["C", 0.8333, 0.3333, 0.0687], ["C", 0.0, 0.6667, 0.0687], ["C", 0.0, 0.1667, 0.0687], ["Si", 0.1667, 0.5, 0.1102], ["Si", 0.3333, 0.8333, 0.1102], ["Si", 0.1667, 1.0, 0.1102], ["Si", 0.3333, 0.3333, 0.1102], ["Si", 0.5, 0.6667, 0.1102], ["Si", 0.5, 0.1667, 0.1102], ["Si", 0.6667, 0.5, 0.1102], ["Si", 0.8333, 0.8333, 0.1102], ["Si", 0.6667, 1.0, 0.1102], ["Si", 0.8333, 0.3333, 0.1102], ["Si", 0.0, 0.6667, 0.1102], ["Si", 0.0, 0.1667, 0.1102], ["C", 0.1667, 0.6667, 0.1239], ["C", 0.3333, 0.0, 0.1239], ["C", 0.1667, 0.1667, 0.1239], ["C", 0.3333, 0.5, 0.1239], ["C", 0.5, 0.8333, 0.1239], ["C", 0.5, 0.3333, 0.1239], ["C", 0.6667, 0.6667, 0.1239], ["C", 0.8333, 0.0, 0.1239], ["C", 0.6667, 0.1667, 0.1239], ["C", 0.8333, 0.5, 0.1239], ["C", 0.0, 0.8333, 0.1239], ["C", 0.0, 0.3333, 0.1239], ["Si", 0.1667, 0.6667, 0.1652], ["Si", 0.3333, 0.0, 0.1652], ["Si", 0.1667, 0.1667, 0.1652], ["Si", 0.3333, 0.5, 0.1652], ["Si", 0.5, 0.8333, 0.1652], ["Si", 0.5, 0.3333, 0.1652], ["Si", 0.6667, 0.6667, 0.1652], ["Si", 0.8333, 0.0, 0.1652], ["Si", 0.6667, 0.1667, 0.1652], ["Si", 0.8333, 0.5, 0.1652], ["Si", 0.0, 0.8333, 0.1652], ["Si", 0.0, 0.3333, 0.1652], ["C", 1.0, 0.5, 0.1789], ["C", 0.1667, 0.8333, 0.1789], ["C", 0.0, 0.0, 0.1789], ["C", 0.1667, 0.3333, 0.1789], ["C", 0.3333, 0.6667, 0.1789], ["C", 0.3333, 0.1667, 0.1789], ["C", 0.5, 0.5, 0.1789], ["C", 0.6667, 0.8333, 0.1789], ["C", 0.5, 1.0, 0.1789], ["C", 0.6667, 0.3333, 0.1789], ["C", 0.8333, 0.6667, 0.1789], ["C", 0.8333, 0.1667, 0.1789], ["Si", 1.0, 0.5, 0.2203], ["Si", 0.1667, 0.8333, 0.2203], ["Si", 0.0, 0.0, 0.2203], ["Si", 0.1667, 0.3333, 0.2203], ["Si", 0.3333, 0.6667, 0.2203], ["Si", 0.3333, 0.1667, 0.2203], ["Si", 0.5, 0.5, 0.2203], ["Si", 0.6667, 0.8333, 0.2203], ["Si", 0.5, 1.0, 0.2203], ["Si", 0.6667, 0.3333, 0.2203], ["Si", 0.8333, 0.6667, 0.2203], ["Si", 0.8333, 0.1667, 0.2203], ["C", 0.1667, 0.6667, 0.2341], ["C", 0.3333, 0.0, 0.2341], ["C", 0.1667, 0.1667, 0.2341], ["C", 0.3333, 0.5, 0.2341], ["C", 0.5, 0.8333, 0.2341], ["C", 0.5, 0.3333, 0.2341], ["C", 0.6667, 0.6667, 0.2341], ["C", 0.8333, 0.0, 0.2341], ["C", 0.6667, 0.1667, 0.2341], ["C", 0.8333, 0.5, 0.2341], ["C", 0.0, 0.8333, 0.2341], ["C", 0.0, 0.3333, 0.2341], ["H", 0.1667, 0.6667, 0.2575], ["H", 0.3333, 0.0, 0.2575], ["H", 0.1667, 0.1667, 0.2575], ["H", 0.3333, 0.5, 0.2575], ["H", 0.5, 0.8333, 0.2575], ["H", 0.5, 0.3333, 0.2575], ["H", 0.6667, 0.6667, 0.2575], ["H", 0.8333, 0.0, 0.2575], ["H", 0.6667, 0.1667, 0.2575], ["H", 0.8333, 0.5, 0.2575], ["H", 0.0, 0.8333, 0.2575], ["H", 0.0, 0.3333, 0.2575], ["O", 0.4779, 0.0097, 0.7525], ["Mg", 0.9895, 0.6971, 0.9398], ["Zr", 0.5965, 0.0127, 0.886], ["O", 0.797, 0.9358, 0.6867], ["Zr", 0.8263, 0.0168, 0.9349], ["O", 0.5758, 0.1717, 0.8589], ["O", 0.5143, 0.5323, 0.9613], ["Mg", 0.6692, 0.506, 0.9437], ["O", 0.6582, 0.8376, 0.6331], ["O", 0.0616, 0.733, 0.6895], ["O", 0.1071, 0.6973, 0.8521], ["O", 0.5022, 0.7549, 0.6872], ["Mg", 0.8538, 0.3841, 0.7657], ["O", 0.9821, 0.3458, 0.848], ["Zr", 0.7818, 0.588, 0.8729], ["O", 0.7845, 0.4637, 0.841], ["O", 0.2519, 0.7415, 0.8059], ["Mg", 0.4431, 0.9042, 0.8189], ["Zr", 0.1405, 0.665, 0.7657], ["O", 0.7932, 0.4314, 0.689], ["O", 0.4329, 0.9772, 0.6928], ["O", 0.114, 0.8373, 0.9084], ["Mg", 0.7661, 0.8717, 0.8355], ["Zr", 0.2605, 0.7805, 0.8884], ["O", 0.1084, 0.0274, 0.689], ["O", 0.5766, 0.5331, 0.8781], ["Zr", 0.6173, 0.9441, 0.6639], ["Mg", 0.4466, 0.6733, 0.78], ["O", 0.6884, 0.3441, 0.6355], ["O", 0.9107, 0.8666, 0.8025], ["O", 0.35, 0.0217, 0.811], ["Mg", 0.5027, 0.7269, 0.9388], ["O", 0.2171, 0.5761, 0.6854], ["O", 0.7968, 0.6776, 0.6913], ["O", 0.1984, 0.1435, 0.7751], ["O", 0.8968, 0.089, 0.7577], ["Zr", 0.1012, 0.1806, 0.6667], ["O", 0.7686, 0.1636, 0.9095], ["O", 0.3042, 0.5034, 0.8039], ["O", 0.866, 0.7968, 0.8626], ["O", 0.0017, 0.4982, 0.6359], ["Mg", 0.3914, 0.0769, 0.6604], ["O", 0.1752, 0.3461, 0.9642], ["O", 0.3785, 0.319, 0.8325], ["O", 0.8268, 0.662, 0.6361], ["O", 0.6417, 0.8757, 0.9101], ["O", 0.9815, 0.2609, 0.6889], ["Mg", 0.8326, 0.3367, 0.9358], ["Mg", 0.4106, 0.3395, 0.7122], ["O", 0.1527, 0.8362, 0.6366], ["Mg", 0.1613, 0.6784, 0.6588], ["O", 0.6236, 0.6554, 0.8175], ["O", 0.821, 0.5395, 0.9131], ["Mg", 0.3448, 0.075, 0.7691], ["Zr", 0.5621, 0.1679, 0.7167], ["Zr", 0.767, 0.2665, 0.8371], ["O", 0.3101, 0.6595, 0.9135], ["O", 0.5049, 0.2721, 0.6835], ["Zr", 0.4513, 0.5219, 0.8445], ["Zr", 0.8559, 0.3229, 0.6626], ["O", 0.3358, 0.1495, 0.9622], ["Mg", 0.8279, 0.1008, 0.7141], ["Mg", 0.2753, 0.3131, 0.7976], ["O", 0.0213, 0.3994, 0.9111], ["Zr", 0.3654, 0.5458, 0.6673], ["O", 0.2522, 0.3486, 0.694], ["Mg", 0.1206, 0.4311, 0.7133], ["Mg", 0.0344, 0.9426, 0.8848], ["O", 0.8384, 0.1769, 0.964], ["Mg", 0.427, 0.8373, 0.7213], ["Zr", 0.6578, 0.4852, 0.6661], ["O", 0.1845, 0.3505, 0.6358], ["O", 0.5004, 0.0042, 0.6347], ["Zr", 0.1457, 0.5369, 0.8309], ["O", 0.0209, 0.4965, 0.7932], ["O", 0.7502, 0.0525, 0.8511], ["O", 0.8481, 0.8067, 0.7437], ["O", 0.9998, 0.0055, 0.6354], ["O", 0.6664, 0.8544, 0.9651], ["O", 0.0065, 0.5128, 0.9634], ["Mg", 0.3898, 0.1517, 0.8455], ["O", 0.9717, 0.0705, 0.902], ["O", 0.7333, 0.2202, 0.7953], ["Zr", 0.7416, 0.6637, 0.7785], ["O", 0.5825, 0.875, 0.7972], ["O", 0.3182, 0.6817, 0.749], ["O", 0.1627, 0.8263, 0.9647], ["O", 0.8309, 0.6688, 0.9647], ["O", 0.8281, 0.1591, 0.6341], ["O", 0.8053, 0.5406, 0.7604], ["Zr", 0.9807, 0.8333, 0.6678], ["Zr", 0.0011, 0.9824, 0.766], ["O", 0.4082, 0.9676, 0.9097], ["O", 0.4537, 0.2409, 0.7418], ["O", 0.5062, 0.5046, 0.6361], ["O", 0.5288, 0.5346, 0.6941], ["O", 0.6831, 0.3452, 0.9623], ["O", 0.5736, 0.6312, 0.7544], ["O", 0.3381, 0.6705, 0.9667], ["O", 0.0167, 0.5085, 0.7355], ["O", 0.6403, 0.9123, 0.7321], ["O", 0.9717, 0.9966, 0.9629], ["Mg", 0.2728, 0.9855, 0.9374], ["O", 0.4243, 0.8608, 0.8595], ["Zr", 0.1406, 0.8615, 0.8217], ["Zr", 0.6762, 0.0401, 0.7685], ["Zr", 0.6708, 0.7485, 0.713], ["O", 0.296, 0.556, 0.8596], ["O", 0.7021, 0.1411, 0.6839], ["O", 0.3075, 0.1633, 0.6361], ["Zr", 0.1686, 0.4967, 0.9401], ["Mg", 0.9037, 0.5937, 0.7162], ["O", 0.1828, 0.0006, 0.8536], ["Mg", 0.9535, 0.2308, 0.8847], ["O", 0.7511, 0.2186, 0.7379], ["O", 0.1244, 0.8527, 0.7718], ["O", 0.3319, 0.6702, 0.6348]]}, "structure_after_r2scan": {"lattice_angstrom": [[9.228, 5.328, 0.0], [-9.228, 5.328, 0.0], [0.0, 0.0, 45.717]], "sites_fractional": [["Si", 0.9982, 0.4968, 0.6001], ["Si", 0.1642, 0.8338, 0.6008], ["Si", 0.996, 0.9978, 0.5992], ["Si", 0.1691, 0.3361, 0.5995], ["Si", 0.3357, 0.6694, 0.5999], ["Si", 0.3259, 0.1661, 0.6005], ["Si", 0.5014, 0.4991, 0.6], ["Si", 0.6655, 0.8338, 0.5985], ["Si", 0.4953, 0.0008, 0.5978], ["Si", 0.6686, 0.331, 0.599], ["Si", 0.8318, 0.6647, 0.6002], ["Si", 0.8317, 0.1629, 0.5968], ["C", 0.1658, 0.6663, 0.5872], ["C", 0.3284, 0.0005, 0.5859], ["C", 0.1627, 0.167, 0.5857], ["C", 0.3357, 0.502, 0.5863], ["C", 0.4985, 0.8344, 0.5851], ["C", 0.499, 0.331, 0.5869], ["C", 0.6661, 0.6657, 0.5861], ["C", 0.8322, 0.9974, 0.5845], ["C", 0.6648, 0.1651, 0.5847], ["C", 0.8336, 0.4995, 0.5859], ["C", 0.9981, 0.8318, 0.5864], ["C", 0.0009, 0.3334, 0.5857], ["Si", 0.1663, 0.6666, 0.545], ["Si", 0.3319, 1.0, 0.5446], ["Si", 0.1657, 0.1666, 0.5445], ["Si", 0.334, 0.5005, 0.5447], ["Si", 0.4995, 0.8332, 0.5442], ["Si", 0.4997, 0.3327, 0.5449], ["Si", 0.6666, 0.6663, 0.5447], ["Si", 0.8333, 0.9992, 0.5438], ["Si", 0.666, 0.1664, 0.5439], ["Si", 0.8336, 0.5001, 0.5446], ["Si", 0.9997, 0.8329, 0.5448], ["Si", 0.0007, 0.3337, 0.5444], ["C", 0.1667, 0.5, 0.5307], ["C", 0.3333, 0.8333, 0.5307], ["C", 0.1667, 1.0, 0.5307], ["C", 0.3333, 0.3333, 0.5307], ["C", 0.5, 0.6667, 0.5307], ["C", 0.5, 0.1667, 0.5307], ["C", 0.6667, 0.5, 0.5307], ["C", 0.8333, 0.8333, 0.5307], ["C", 0.6667, 1.0, 0.5307], ["C", 0.8333, 0.3333, 0.5307], ["C", 0.0, 0.6667, 0.5307], ["C", 0.0, 0.1667, 0.5307], ["Si", 0.1667, 0.5, 0.4893], ["Si", 0.3333, 0.8333, 0.4893], ["Si", 0.1667, 1.0, 0.4893], ["Si", 0.3333, 0.3333, 0.4893], ["Si", 0.5, 0.6667, 0.4893], ["Si", 0.5, 0.1667, 0.4893], ["Si", 0.6667, 0.5, 0.4893], ["Si", 0.8333, 0.8333, 0.4893], ["Si", 0.6667, 1.0, 0.4893], ["Si", 0.8333, 0.3333, 0.4893], ["Si", 0.0, 0.6667, 0.4893], ["Si", 0.0, 0.1667, 0.4893], ["C", 0.1667, 0.6667, 0.4755], ["C", 0.3333, 0.0, 0.4755], ["C", 0.1667, 0.1667, 0.4755], ["C", 0.3333, 0.5, 0.4755], ["C", 0.5, 0.8333, 0.4755], ["C", 0.5, 0.3333, 0.4755], ["C", 0.6667, 0.6667, 0.4755], ["C", 0.8333, 0.0, 0.4755], ["C", 0.6667, 0.1667, 0.4755], ["C", 0.8333, 0.5, 0.4755], ["C", 0.0, 0.8333, 0.4755], ["C", 0.0, 0.3333, 0.4755], ["Si", 0.1667, 0.6667, 0.4342], ["Si", 0.3333, 0.0, 0.4342], ["Si", 0.1667, 0.1667, 0.4342], ["Si", 0.3333, 0.5, 0.4342], ["Si", 0.5, 0.8333, 0.4342], ["Si", 0.5, 0.3333, 0.4342], ["Si", 0.6667, 0.6667, 0.4342], ["Si", 0.8333, 0.0, 0.4342], ["Si", 0.6667, 0.1667, 0.4342], ["Si", 0.8333, 0.5, 0.4342], ["Si", 0.0, 0.8333, 0.4342], ["Si", 0.0, 0.3333, 0.4342], ["C", 1.0, 0.5, 0.4206], ["C", 0.1667, 0.8333, 0.4206], ["C", 0.0, 0.0, 0.4206], ["C", 0.1667, 0.3333, 0.4206], ["C", 0.3333, 0.6667, 0.4206], ["C", 0.3333, 0.1667, 0.4206], ["C", 0.5, 0.5, 0.4206], ["C", 0.6667, 0.8333, 0.4206], ["C", 0.5, 1.0, 0.4206], ["C", 0.6667, 0.3333, 0.4206], ["C", 0.8333, 0.6667, 0.4206], ["C", 0.8333, 0.1667, 0.4206], ["Si", 1.0, 0.5, 0.3791], ["Si", 0.1667, 0.8333, 0.3791], ["Si", 0.0, 0.0, 0.3791], ["Si", 0.1667, 0.3333, 0.3791], ["Si", 0.3333, 0.6667, 0.3791], ["Si", 0.3333, 0.1667, 0.3791], ["Si", 0.5, 0.5, 0.3791], ["Si", 0.6667, 0.8333, 0.3791], ["Si", 0.5, 1.0, 0.3791], ["Si", 0.6667, 0.3333, 0.3791], ["Si", 0.8333, 0.6667, 0.3791], ["Si", 0.8333, 0.1667, 0.3791], ["C", 0.1667, 0.6667, 0.3653], ["C", 0.3333, 0.0, 0.3653], ["C", 0.1667, 0.1667, 0.3653], ["C", 0.3333, 0.5, 0.3653], ["C", 0.5, 0.8333, 0.3653], ["C", 0.5, 0.3333, 0.3653], ["C", 0.6667, 0.6667, 0.3653], ["C", 0.8333, 0.0, 0.3653], ["C", 0.6667, 0.1667, 0.3653], ["C", 0.8333, 0.5, 0.3653], ["C", 0.0, 0.8333, 0.3653], ["C", 0.0, 0.3333, 0.3653], ["H", 0.1667, 0.6667, 0.3419], ["H", 0.3333, 0.0, 0.3419], ["H", 0.1667, 0.1667, 0.3419], ["H", 0.3333, 0.5, 0.3419], ["H", 0.5, 0.8333, 0.3419], ["H", 0.5, 0.3333, 0.3419], ["H", 0.6667, 0.6667, 0.3419], ["H", 0.8333, 0.0, 0.3419], ["H", 0.6667, 0.1667, 0.3419], ["H", 0.8333, 0.5, 0.3419], ["H", 0.0, 0.8333, 0.3419], ["H", 0.0, 0.3333, 0.3419], ["Si", 0.0011, 0.5016, 0.0005], ["Si", 0.1648, 0.8297, 0.0005], ["Si", 0.998, 0.9985, 0.9986], ["Si", 0.1702, 0.3324, 0.9999], ["Si", 0.3327, 0.6655, 0.0018], ["Si", 0.335, 0.1654, 0.9968], ["Si", 0.502, 0.5056, 0.9973], ["Si", 0.6712, 0.8372, 0.0009], ["Si", 0.5, 0.9996, 0.0079], ["Si", 0.6684, 0.3341, 0.9981], ["Si", 0.8327, 0.6679, 0.9999], ["Si", 0.837, 0.166, 0.9994], ["C", 0.1667, 0.6657, 0.0147], ["C", 0.3327, 0.9992, 0.0138], ["C", 0.1681, 0.1646, 0.0124], ["C", 0.3356, 0.4998, 0.0139], ["C", 0.5011, 0.8331, 0.0145], ["C", 0.5011, 0.3352, 0.0112], ["C", 0.6669, 0.6684, 0.0137], ["C", 0.8353, 0.0022, 0.0144], ["C", 0.6689, 0.1677, 0.0129], ["C", 0.8336, 0.4997, 0.0135], ["C", 0.0001, 0.8337, 0.0136], ["C", 0.0015, 0.3338, 0.0132], ["Si", 0.1657, 0.6657, 0.0554], ["Si", 0.3324, 1.0, 0.0556], ["Si", 0.1671, 0.1663, 0.0541], ["Si", 0.3339, 0.4992, 0.0549], ["Si", 0.5001, 0.8327, 0.0562], ["Si", 0.4999, 0.3345, 0.0536], ["Si", 0.6668, 0.6666, 0.0547], ["Si", 0.8345, 0.0005, 0.0551], ["Si", 0.6676, 0.1676, 0.0555], ["Si", 0.8332, 0.5001, 0.0547], ["Si", 0.9994, 0.8332, 0.0547], ["Si", 0.0005, 0.3332, 0.0547], ["C", 0.1667, 0.5, 0.0687], ["C", 0.3333, 0.8333, 0.0687], ["C", 0.1667, 1.0, 0.0687], ["C", 0.3333, 0.3333, 0.0687], ["C", 0.5, 0.6667, 0.0687], ["C", 0.5, 0.1667, 0.0687], ["C", 0.6667, 0.5, 0.0687], ["C", 0.8333, 0.8333, 0.0687], ["C", 0.6667, 1.0, 0.0687], ["C", 0.8333, 0.3333, 0.0687], ["C", 0.0, 0.6667, 0.0687], ["C", 0.0, 0.1667, 0.0687], ["Si", 0.1667, 0.5, 0.1102], ["Si", 0.3333, 0.8333, 0.1102], ["Si", 0.1667, 1.0, 0.1102], ["Si", 0.3333, 0.3333, 0.1102], ["Si", 0.5, 0.6667, 0.1102], ["Si", 0.5, 0.1667, 0.1102], ["Si", 0.6667, 0.5, 0.1102], ["Si", 0.8333, 0.8333, 0.1102], ["Si", 0.6667, 1.0, 0.1102], ["Si", 0.8333, 0.3333, 0.1102], ["Si", 0.0, 0.6667, 0.1102], ["Si", 0.0, 0.1667, 0.1102], ["C", 0.1667, 0.6667, 0.1239], ["C", 0.3333, 0.0, 0.1239], ["C", 0.1667, 0.1667, 0.1239], ["C", 0.3333, 0.5, 0.1239], ["C", 0.5, 0.8333, 0.1239], ["C", 0.5, 0.3333, 0.1239], ["C", 0.6667, 0.6667, 0.1239], ["C", 0.8333, 0.0, 0.1239], ["C", 0.6667, 0.1667, 0.1239], ["C", 0.8333, 0.5, 0.1239], ["C", 0.0, 0.8333, 0.1239], ["C", 0.0, 0.3333, 0.1239], ["Si", 0.1667, 0.6667, 0.1652], ["Si", 0.3333, 0.0, 0.1652], ["Si", 0.1667, 0.1667, 0.1652], ["Si", 0.3333, 0.5, 0.1652], ["Si", 0.5, 0.8333, 0.1652], ["Si", 0.5, 0.3333, 0.1652], ["Si", 0.6667, 0.6667, 0.1652], ["Si", 0.8333, 0.0, 0.1652], ["Si", 0.6667, 0.1667, 0.1652], ["Si", 0.8333, 0.5, 0.1652], ["Si", 0.0, 0.8333, 0.1652], ["Si", 0.0, 0.3333, 0.1652], ["C", 1.0, 0.5, 0.1789], ["C", 0.1667, 0.8333, 0.1789], ["C", 0.0, 0.0, 0.1789], ["C", 0.1667, 0.3333, 0.1789], ["C", 0.3333, 0.6667, 0.1789], ["C", 0.3333, 0.1667, 0.1789], ["C", 0.5, 0.5, 0.1789], ["C", 0.6667, 0.8333, 0.1789], ["C", 0.5, 1.0, 0.1789], ["C", 0.6667, 0.3333, 0.1789], ["C", 0.8333, 0.6667, 0.1789], ["C", 0.8333, 0.1667, 0.1789], ["Si", 1.0, 0.5, 0.2203], ["Si", 0.1667, 0.8333, 0.2203], ["Si", 0.0, 0.0, 0.2203], ["Si", 0.1667, 0.3333, 0.2203], ["Si", 0.3333, 0.6667, 0.2203], ["Si", 0.3333, 0.1667, 0.2203], ["Si", 0.5, 0.5, 0.2203], ["Si", 0.6667, 0.8333, 0.2203], ["Si", 0.5, 1.0, 0.2203], ["Si", 0.6667, 0.3333, 0.2203], ["Si", 0.8333, 0.6667, 0.2203], ["Si", 0.8333, 0.1667, 0.2203], ["C", 0.1667, 0.6667, 0.2341], ["C", 0.3333, 0.0, 0.2341], ["C", 0.1667, 0.1667, 0.2341], ["C", 0.3333, 0.5, 0.2341], ["C", 0.5, 0.8333, 0.2341], ["C", 0.5, 0.3333, 0.2341], ["C", 0.6667, 0.6667, 0.2341], ["C", 0.8333, 0.0, 0.2341], ["C", 0.6667, 0.1667, 0.2341], ["C", 0.8333, 0.5, 0.2341], ["C", 0.0, 0.8333, 0.2341], ["C", 0.0, 0.3333, 0.2341], ["H", 0.1667, 0.6667, 0.2575], ["H", 0.3333, 0.0, 0.2575], ["H", 0.1667, 0.1667, 0.2575], ["H", 0.3333, 0.5, 0.2575], ["H", 0.5, 0.8333, 0.2575], ["H", 0.5, 0.3333, 0.2575], ["H", 0.6667, 0.6667, 0.2575], ["H", 0.8333, 0.0, 0.2575], ["H", 0.6667, 0.1667, 0.2575], ["H", 0.8333, 0.5, 0.2575], ["H", 0.0, 0.8333, 0.2575], ["H", 0.0, 0.3333, 0.2575], ["O", 0.4775, 0.9751, 0.7485], ["Mg", 0.988, 0.6804, 0.9417], ["Zr", 0.594, 0.984, 0.887], ["O", 0.8434, 0.8932, 0.6914], ["Zr", 0.8291, 0.0015, 0.9353], ["O", 0.5934, 0.149, 0.8593], ["O", 0.5145, 0.5271, 0.9613], ["Mg", 0.6667, 0.493, 0.9435], ["O", 0.6608, 0.8411, 0.6338], ["O", 0.0484, 0.7095, 0.6898], ["O", 0.1185, 0.6435, 0.8534], ["O", 0.5013, 0.7265, 0.687], ["Mg", 0.8409, 0.3393, 0.766], ["O", 0.9824, 0.2914, 0.8484], ["Zr", 0.7865, 0.5566, 0.8735], ["O", 0.7989, 0.4354, 0.8418], ["O", 0.2694, 0.6805, 0.8057], ["Mg", 0.5255, 0.9237, 0.8235], ["Zr", 0.126, 0.6082, 0.768], ["O", 0.7706, 0.3804, 0.691], ["O", 0.4168, 0.9394, 0.6907], ["O", 0.1076, 0.8148, 0.9098], ["Mg", 0.756, 0.8261, 0.8356], ["Zr", 0.2522, 0.7684, 0.889], ["O", 0.1495, 0.0146, 0.6835], ["O", 0.5779, 0.4823, 0.8796], ["Zr", 0.5631, 0.9093, 0.6611], ["Mg", 0.4298, 0.6378, 0.781], ["O", 0.6865, 0.3323, 0.635], ["O", 0.8751, 0.8393, 0.8006], ["O", 0.3888, 0.9929, 0.81], ["Mg", 0.5049, 0.7094, 0.94], ["O", 0.2077, 0.5528, 0.6849], ["O", 0.7806, 0.6268, 0.6915], ["O", 0.2006, 0.088, 0.775], ["O", 0.8999, 0.0542, 0.7551], ["Zr", 0.1222, 0.164, 0.6641], ["O", 0.7739, 0.1417, 0.9078], ["O", 0.3068, 0.4507, 0.8047], ["O", 0.8611, 0.7633, 0.864], ["O", 0.9962, 0.4845, 0.6366], ["Mg", 0.33, 0.0269, 0.6618], ["O", 0.1772, 0.3413, 0.9642], ["O", 0.3866, 0.2666, 0.8308], ["O", 0.8287, 0.6579, 0.6363], ["O", 0.644, 0.8526, 0.9107], ["O", 0.9791, 0.2324, 0.6869], ["Mg", 0.8299, 0.3229, 0.9352], ["Mg", 0.404, 0.3088, 0.7133], ["O", 0.1606, 0.8331, 0.6372], ["Mg", 0.1533, 0.663, 0.6594], ["O", 0.62, 0.6126, 0.8205], ["O", 0.8243, 0.5163, 0.9145], ["Mg", 0.3735, 0.0578, 0.7697], ["Zr", 0.5633, 0.1402, 0.7136], ["Zr", 0.7795, 0.2423, 0.8362], ["O", 0.3102, 0.6461, 0.9121], ["O", 0.4894, 0.2383, 0.683], ["Zr", 0.4513, 0.464, 0.8452], ["Zr", 0.8578, 0.2982, 0.6625], ["O", 0.3369, 0.1429, 0.9623], ["Mg", 0.8298, 0.059, 0.71], ["Mg", 0.2802, 0.2627, 0.7964], ["O", 0.0207, 0.3867, 0.9123], ["Zr", 0.3601, 0.5241, 0.6678], ["O", 0.248, 0.3259, 0.695], ["Mg", 0.1144, 0.4022, 0.7125], ["Mg", 0.0361, 0.9155, 0.8831], ["O", 0.8362, 0.166, 0.9634], ["Mg", 0.4174, 0.8002, 0.721], ["Zr", 0.6421, 0.4475, 0.6665], ["O", 0.1855, 0.3452, 0.6359], ["O", 0.4815, 0.9994, 0.6337], ["Zr", 0.1561, 0.4862, 0.832], ["O", 0.017, 0.4347, 0.7948], ["O", 0.7065, 0.9822, 0.8482], ["O", 0.8535, 0.7574, 0.7442], ["O", 0.9918, 0.9942, 0.6354], ["O", 0.6663, 0.8493, 0.9655], ["O", 0.0094, 0.5092, 0.9636], ["Mg", 0.4014, 0.1077, 0.8465], ["O", 0.9755, 0.0464, 0.902], ["O", 0.7225, 0.1694, 0.7959], ["Zr", 0.7329, 0.6267, 0.7802], ["O", 0.5826, 0.8378, 0.7932], ["O", 0.3036, 0.6363, 0.7479], ["O", 0.1621, 0.821, 0.9654], ["O", 0.8267, 0.6601, 0.9645], ["O", 0.828, 0.1565, 0.632], ["O", 0.7935, 0.4946, 0.7666], ["Zr", 0.9613, 0.8115, 0.6694], ["Zr", 0.9912, 0.9396, 0.7664], ["O", 0.4112, 0.9556, 0.9102], ["O", 0.4678, 0.2196, 0.7417], ["O", 0.5051, 0.4949, 0.6365], ["O", 0.5163, 0.5023, 0.6946], ["O", 0.6823, 0.3355, 0.9626], ["O", 0.5697, 0.601, 0.7549], ["O", 0.3379, 0.6669, 0.9665], ["O", 0.0028, 0.4715, 0.7358], ["O", 0.6445, 0.8805, 0.7287], ["O", 0.974, 0.9903, 0.9635], ["Mg", 0.2743, 0.976, 0.938], ["O", 0.4074, 0.8444, 0.8581], ["Zr", 0.1996, 0.8186, 0.8225], ["Zr", 0.678, 0.0024, 0.7649], ["Zr", 0.6685, 0.7103, 0.7137], ["O", 0.2891, 0.479, 0.8619], ["O", 0.6954, 0.0937, 0.6821], ["O", 0.3006, 0.1603, 0.6358], ["Zr", 0.171, 0.4917, 0.9405], ["Mg", 0.8955, 0.5593, 0.7156], ["O", 0.2012, 0.9463, 0.8561], ["Mg", 0.9753, 0.221, 0.888], ["O", 0.7478, 0.1832, 0.7365], ["O", 0.1052, 0.7832, 0.7817], ["O", 0.3428, 0.6759, 0.6362]]}, "definitions": "The barrier for holes is the channel's valence edge less the insulator's, and that for electrons is the insulator's conduction edge less the channel's. By our own rule, the glass's valence edge passes over one filled level for every 20 anions, which in oxides usually puts it 0.2 to 0.7 eV under the highest, and with nitrogen can put it further. Its conduction edge passes over up to as many empty levels that are spread over fewer than ten atoms.", "notes_on_the_results": {"known_limit": "Against 12 measured cases on GaN and SiC, ten of this method's conduction edges were within about 0.8 eV, as often high as low. MgO's was about 3 eV too low, and that of an oxide of Al and Ti 1.5 eV too high. So a change in the barrier for electrons between insulators was no better than predicting none. "}, "run_times": ["r²SCAN and HSE06 on the channel's crystal (8 atoms): 8 s on 16 vCPUs (Intel Xeon).", "melt, quench and vibrations of the glass with PET-MAD, 6 runs (110 atoms): 1,913 to 2,056 s each on 4 vCPUs (AMD EPYC).", "r²SCAN relaxation of the glass in the DFT code, 6 runs (110 atoms): 125 to 583 s each on 16 vCPUs (AMD EPYC).", "levels of the glass in the DFT code, once with HSE06 and twice with dielectric-dependent PBE0, 6 runs (110 atoms): 225 to 669 s each on 16 vCPUs (AMD EPYC).", "melt and quench of the insulator on the channel with PET-MAD, 10 runs (285 atoms): 1,089 to 1,690 s each on 16 vCPUs (AMD EPYC, Intel Xeon).", "r²SCAN relaxation of the stack in the DFT code, 10 runs (381 atoms): 170 to 395 s each on 16 vCPUs (AMD EPYC, Intel Xeon)."]}